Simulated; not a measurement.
{"formula": "Hf2GaAl5", "space_group": "Pbam", "property": "orbital make-up of the electronic states", "method": {"name": "r²SCAN, with Löwdin's projections of the states", "program": "our DFT code", "known_error": "In our tests on 61 crystals, our DFT code and VASP agreed within 0.05 eV on a centre and 1 point on a share nine times in ten, but another choice of orbitals often changes a share by 10 to 60% of itself, and typically moves a centre by 0.1 eV, or by 0.3 for an early metal's d and 0.7 for a metal's p."}, "notes": ["Our DFT code projects the states on free atoms' orbitals, made orthogonal by Löwdin's method, and our own script averages over energy, so counts and shares are approximate.", "A shell's centre is the mean energy of the middle 80% of its filled states, over all its element's atoms, and its marks are the means around their 10% and 90% points. Its count includes its share of the bonds, so a formally empty shell has one too.", "Energies are from the Fermi level, and states are counted down to −17 eV. A shell may have gaps between its marks, so its centre is a mean and needn't be a level. Weight in a distant band can pull a mark far out, and the centre too.", "Densities of states are of both spins, and are converged to about 5%, except beside narrow peaks and in dips. Those at the Fermi level are averaged over about 0.1 eV, so beside a steep edge they take in its tail.", "The rest of the states lies in shells that aren't named, such as most elements' outer s, or in no orbital, as between the atoms. Most metals' empty p shells aren't projected on, so their neighbours' counts and shares take in part of that weight.", "These states are calculated without spin–orbit coupling, which would split Hf 5d."], "values": {"filled_shells": {"Hf 5d": {"electrons_per_atom": 3.5, "centre_eV": -3.04, "lower_mark_eV": -6.4, "upper_mark_eV": -0.7}, "Ga 4s": {"electrons_per_atom": 1.0, "centre_eV": -7.36, "lower_mark_eV": -10.4, "upper_mark_eV": -2.8}, "Ga 4p": {"electrons_per_atom": 2.2, "centre_eV": -4.28, "lower_mark_eV": -8.4, "upper_mark_eV": -1.5}, "Al 3p": {"electrons_per_atom": 2.1, "centre_eV": -4.38, "lower_mark_eV": -8.7, "upper_mark_eV": -1.4}}, "states_at_the_fermi_level_per_eV_per_atom": 0.4, "mean_states_per_eV_per_atom_in_ranges_from_the_fermi_level": {"−1.5 to 0 eV": 0.28, "−0.3 to 0 eV": 0.33, "0 to 0.3 eV": 0.5, "0 to 1.5 eV": 0.56}, "shares_at_the_fermi_level_percent": {"Hf 5d": 43, "Al 3p": 29, "Ga 4p": 6, "Ga 4s": 3, "the rest": 19}, "states_at_the_fermi_level_per_eV_per_atom_of_its_element": {"Hf 5d": 0.7, "Ga 4s": 0.084, "Ga 4p": 0.19, "Al 3p": 0.19}}, "structure": {"cell": {"a": 5.738, "b": 11.486, "c": 4.054}, "sites": [["Hf", "4g", 0.2466, 0.1239, 0], ["Ga", "2b", 0, 0, 0.5], ["Al", "2d", 0, 0.5, 0.5], ["Al", "4g", 0.2461, 0.3733, 0], ["Al", "4h", 0.0016, 0.7492, 0.5]], "relaxed_in": "r²SCAN", "starting_structure": "a calculated one from the Alexandria database"}, "ground_state": {"method": "r²SCAN", "program": "our DFT code", "energy_above_hull_meV_per_atom": 45, "magnetic_order": "none"}, "notes_on_the_results": {"notes": ["Within 1.5 eV of the Fermi level the density of states, per eV and atom and averaged over about 0.1 eV, is highest (0.69) at +1.05 eV. Within 1.5 eV of the Fermi level it is lowest (0.24) at −0.65 eV."]}, "run_times": {"this_property": ["Our DFT code, r²SCAN single point with density of states (16 atoms, 162 k-points, 1,152-point k-mesh for the density of states): 42 s on 16 vCPUs (AMD EPYC)."]}}